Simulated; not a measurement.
{"formula": "Tl2YNpSe4", "space_group": "P2/m", "property": "effective masses", "method": {"name": "r²SCAN+rVV10 without spin–orbit coupling or phonons, as the bare bands' conductivity masses, averaged over each edge's carriers at 300 K", "program": "The DFT code and BoltzTraP2 26.3.1", "known_error": "We have no test on magnets or on f bands, whose masses depend strongly on the functional."}, "notes": ["A carrier's mass is the harmonic mean over directions.", "The distance to the next band is the least at one k-point, among the states within 0.1 eV of the edge.", "The moments are held in their order, which a real crystal may have lost at 300 K. Another order, even of nearly the same energy, can halve or double a heavy mass.", "Values are capped at 50 mₑ. A heavier mass is only rough, and the interpolation's noise can make it far too light.", "In reality an actinide's 5f bands are much changed by spin–orbit coupling and by correlation, which are left out, so the figures for any edge that is made of them are only a rough guide.", "The remaining notes are on the crystal's structure and ground state.", "A partly filled 5f shell has several states in r²SCAN, and a calculation can end in one that is up to 0.1 eV per atom above the lowest, with another gap and another ranking of the magnetic orders.", "The ground state's moments on neptunium are the spins alone, without the orbital moments that spin–orbit coupling brings. The real moments on neptunium, and their order, may be quite different, or they may vanish.", "r²SCAN puts the filled 5f levels of neptunium too high and the empty ones too low, so the real gap may be much wider than r²SCAN's.", "With spin–orbit coupling a gap in r²SCAN+rVV10 is usually too narrow, so it needn't be nearer the real one than the gap without.", "r²SCAN+rVV10 can choose the wrong magnetic order, or give one to a crystal that really has none."], "caution": "Some of these results are doubtful; see the notes after them.", "values": {"electron_mass_mₑ": 0.66, "electron_masses_by_direction_mₑ": {"along b": 0.26, "at 17° from [10−1]": 2.1, "at 11° from [101]": 4.3}, "electron_density_of_states_mass_mₑ": 1.8, "effective_density_of_conduction_states_at_300_K_per_cm3": 5.8e+19, "distance_to_the_next_conduction_band_of_its_spin_eV": 0.01, "hole_mass_mₑ": 0.79, "hole_masses_by_direction_mₑ": {"along b": 0.26, "at 8° from a": "over 50", "at 8° from the normal to the ab plane": "over 50"}, "hole_density_of_states_mass_mₑ": 3.6, "effective_density_of_valence_states_at_300_K_per_cm3": 1.7e+20, "distance_to_the_next_valence_band_of_its_spin_eV": 0.3}, "structure": {"cell": {"a": 7.291, "b": 4.202, "c": 8.03, "beta": 107.56}, "sites": [["Tl", "1a", 0, 0, 0], ["Tl", "1e", 0.5, 0.5, 0], ["Y", "1f", 0, 0.5, 0.5], ["Np", "1g", 0.5, 0, 0.5], ["Se", "2m", 0.2301, 0, 0.707], ["Se", "2n", 0.2575, 0.5, 0.2908]], "relaxed_in": "r²SCAN+rVV10", "starting_structure": "a calculated one from the Alexandria database"}, "ground_state": {"method": "r²SCAN+rVV10", "program": "dft", "energy_above_hull_meV_per_atom": 3, "magnetic_order": "antiferromagnetic"}, "notes_on_the_results": {"notes": ["Holes: 0.26 mₑ along b, 110 at 8° from a and 340 at 8° from the normal to the ab plane, with a harmonic mean of 0.79. Their density-of-states mass, with all bands and valleys, is 3.58 mₑ. At the edge's own wavevector, the next band of its spin lies 0.43 eV lower. Among the states within 0.1 eV of the edge, that vertical distance falls to about 0.30 eV.", "The gap of these bands, 1.08 eV, is well under HSE06's, 1.84, so a light band's mass is probably too light.", "The magnetic cell is twice as large as the crystal's primitive cell. That folds the bands, so the next band can be the same one, brought from another wavevector."]}, "run_times": {"this_property": ["r²SCAN+rVV10 single point with band energies, 7 runs (16 atoms, 84 k-points, spin-polarised): from 57 s (bands at 39 k-points) to 9.1 min (bands at 320 k-points) on 16 vCPUs, summing to 28 min.", "BoltzTraP2, band interpolation and Boltzmann transport (16 atoms, 18 bands, 715 irreducible k-points): 17 s on 4 vCPUs (AMD EPYC).", "Together these used 7.4 vCPU-hours."]}}